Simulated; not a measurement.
{"formula": "K2Cu2PuSe4", "space_group": "C2/m", "property": "relaxed structure and formation energy", "method": {"name": "r²SCAN+rVV10", "program": "dft", "known_error": "On compounds of Pa to Cm in our tests, with or without rVV10, it missed over 50 measured formation enthalpies by 0.07 to 0.08 eV per atom and 147 volumes by 2.2% on average."}, "notes": ["A learned potential took the relaxation's first steps, and DFT finished it. No distortion of lower symmetry was looked for, except any that an order of spins or orbitals brings, so the crystal may be unstable against one.", "The values with spin–orbit coupling rest on a further run, with no atom moved and the spins started along c. All the others leave it out. With Pa to Cm we haven't tested the coupling's effect on the formation energy against measurement, and it can differ much between functionals and between programs.", "The hull is built from a list of measured and predicted phases of these elements, in the same method. Most of those were relaxed by a learned potential and then loosely by DFT, which in a few left the potential's cell as it was.", "In our tests the cohesive energies of 22 transition metals missed by 0.4 eV per atom on average, and a compound carries its elements' errors in proportion.", "In our tests the cohesive energies of Th to Cm missed by up to 1 eV per atom.", "The density takes Pu's mass number as 244.", "A label such as Se1 counts that element's sites, in the structure's order.", "The formation energy is relative to bcc K, fcc Cu, distorted δ-Pu (not its usual form, antiferromagnetic in r²SCAN+rVV10, unlike the real metal) and trigonal Se.", "Our list of phases has no other structure of this formula, so none was compared.", "A partly filled 5f shell has several states in r²SCAN, and a calculation can end in one that is up to 0.1 eV per atom above the lowest, with another gap and another ranking of the magnetic orders.", "The moments on plutonium are the spins alone, without the orbital moment, which opposes the spin and is usually as large or larger. The real moments on plutonium, and their order, may be quite different, or they may vanish. With five 5f electrons plutonium's real moment is about 1 μB at most, and with six it is zero, so a larger spin here doesn't mean a larger real moment.", "Plutonium has no stable isotope, so this crystal is radioactive.", "r²SCAN+rVV10 can choose the wrong magnetic order, or give one to a crystal that really has none."], "caution": "Some of these results are doubtful; see the notes after them.", "structure": {"cell": {"a": 14.804, "b": 4.072, "c": 7.762, "beta": 109.85}, "sites": [["K", "4i", 0.1347, 0, 0.5623], ["Cu", "4i", 0.3174, 0, 0.0131], ["Pu", "2a", 0, 0, 0], ["Se", "4i", 0.2013, 0, 0.181], ["Se", "4i", 0.479, 0, 0.2391]], "relaxed_in": "r²SCAN+rVV10", "before_relaxation": {"source": "a calculated one from the Alexandria database", "space_group": "C2/m", "cell": {"a": 14.974, "b": 4.108, "c": 7.905, "beta": 109.43}, "sites": [["K", "4i", 0.1347, 0, 0.5639], ["Cu", "4i", 0.3181, 0, 0.0128], ["Pu", "2a", 0, 0, 0], ["Se", "4i", 0.2005, 0, 0.1784], ["Se", "4i", 0.479, 0, 0.2352]]}}, "values": {"formation_energy_eV_per_atom": -1.193, "energy_above_hull_meV_per_atom": 0, "cohesive_energy_eV_per_atom": 3.93, "band_gap_eV": 0.2, "gap_is_direct": true, "least_direct_gap_eV": 0.2, "density_g_per_cm3": 5.77, "volume_Å3_per_atom": 24.45, "magnetic_order": "antiferromagnetic", "kind_of_order_is_decided_in_this_method": true, "net_moment_μB_per_formula_unit": 0.0, "formation_energy_with_spin_orbit_eV_per_atom": -1.196, "band_gap_with_spin_orbit_eV": 0.21, "dimensions_of_bonding": 3, "is_polar": false, "nearest_neighbours_Å": {"Cu–Se": 2.44, "Pu–Se": 2.83, "K–Se": 3.27}, "neighbours": {"K": "7 Se at 3.27 to 3.44 Å", "Cu": "4 Se (1 at 2.44, 1 at 2.48 and 2 at 2.49 Å) and 2 Cu at 2.81 Å [CuSe₄ tetrahedron]", "Pu": "6 Se (2 at 2.83 and 4 at 2.84 Å) [PuSe₆ octahedron]", "Se1": "3 Cu (1 at 2.48 and 2 at 2.49 Å), 1 Pu at 2.83 Å and 3 K (2 at 3.27 and 1 at 3.42 Å)", "Se2": "1 Cu at 2.44 Å, 2 Pu at 2.84 Å and 4 K (2 at 3.33 and 2 at 3.44 Å)"}, "shortest_distances_of_other_pairs_Å": {"Cu–Pu": 3.41, "K–Cu": 3.62, "K–K": 3.77}, "lowest_mixture_of_other_formulas": [{"formula": "KCuPuSe3", "space_group": "Cmcm", "share_of_atoms": 0.444, "formation_energy_eV_per_atom": -1.345, "structure_is_by_analogy": true}, {"formula": "K3Cu4Se4", "space_group": "Pbam", "share_of_atoms": 0.407, "formation_energy_eV_per_atom": -0.754, "structure_is_by_analogy": true}, {"formula": "KPuSe2", "space_group": "R-3m", "share_of_atoms": 0.148, "formation_energy_eV_per_atom": -1.837, "structure_is_from": "Alexandria"}], "energy_above_that_mixture_meV_per_atom": -16}, "notes_on_the_results": {"notes": ["Through its 4 Se, Cu shares edges with 2 Cu and 2 Pu, and corners with 2 Cu (Cu–Se–Cu 110°) and 1 Pu. Through its 6 Se, Pu shares edges with 4 Cu and 2 Pu, and corners with 2 Cu. That count leaves out K.", "The relaxed crystal is itself among the listed phases, one from Alexandria.", "Its gap is called direct or indirect in the zone of the magnetic cell, which is twice as large as the crystal's primitive cell and folds its bands. r²SCAN puts the filled 5f levels of plutonium too high and the empty ones too low, so the real gap may be much wider than r²SCAN's.", "Spin–orbit coupling changes the gap by at most a third, and on average narrows the direct gaps by under a third of the least one, so the bands are taken not to be inverted by it. Its band edges weren't searched for again with spin–orbit coupling, so its gap with that may be too wide."]}, "run_times": {"relaxation_and_ground_state": ["The learned potential PET-OMat, first guess at the structure, which DFT may not use (9 atoms): 16 s on 4 vCPUs (AMD EPYC).", "r²SCAN+rVV10 single point (9 atoms, 48 k-points, spin-polarised): 50 s on 4 vCPUs (AMD EPYC).", "r²SCAN+rVV10 single point, 9 runs (spin-polarised): from 15 s (9 atoms, 192 k-points, light settings) to 2.2 min (9 atoms, 432 k-points) on 16 vCPUs, summing to 9.2 min.", "r²SCAN+rVV10 relaxation (9 atoms, 200 k-points, spin-polarised, 6 steps): 3.7 min on 16 vCPUs (Intel Xeon).", "r²SCAN+rVV10 single point with band energies, 4 runs (18 atoms, spin-polarised): from 3.5 min (36 k-points, bands at 15 k-points) to 12 min (216 k-points, bands at 196 k-points) on 16 vCPUs, summing to 23 min.", "r²SCAN+rVV10+SOC single point with band energies (18 atoms, 36 k-points, bands at 15 k-points): 21 min on 16 vCPUs (Intel Xeon).", "Together these used 15 vCPU-hours."]}}